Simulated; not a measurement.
{"formula": "VMnFeIr", "space_group": "F-43m", "property": "Mössbauer parameters", "of": {"nucleus": "193Ir"}, "method": {"name": "r²SCAN", "program": "dft", "known_error": "In our tests its isomer shifts missed 7 measured ones by 0.12 mm/s on average, of a range of 2.5, but none was in an alloy."}, "notes": ["The parameters are for atoms at rest. They are calculated with harder PAW data than usual. Velocities are for the γ ray of 73 keV.", "The hyperfine field rests on the calculated magnetic order, leaves out its orbital and dipolar parts, which can be as large, and isn't given as a value. It has hardly been tested at this nucleus, and may be several times off.", "The isomer shift is against Ir metal, from the density at the nucleus by a straight line that is fitted to the measured shifts of 7 sites. So few sites make the known error itself unsure, and five of them are complex ions, which we calculated in salts of our own choice.", "The values leave out spin–orbit coupling.", "The remaining notes are on the crystal's structure and ground state.", "r²SCAN puts the magnetic metals Cr, Fe and Co too low in energy beside many of their compounds, so one that has been made can seem unstable, most of all where that element is among its competing phases.", "r²SCAN can give a metal moments that are too large, or that the real one lacks, and can choose the wrong order."], "values": {"sites": {"Ir": {"isomer_shift_mm_per_s": 1.63, "quadrupole_splitting_mm_per_s": 0, "contact_hyperfine_field_T": null}}}, "structure": {"cell": {"a": 5.94}, "sites": [["V", "4a", 0, 0, 0], ["Mn", "4b", 0.5, 0.5, 0.5], ["Fe", "4c", 0.25, 0.25, 0.25], ["Ir", "4d", 0.75, 0.75, 0.75]], "relaxed_in": "r²SCAN", "starting_structure": "a calculated one from the Alexandria database"}, "ground_state": {"method": "r²SCAN", "program": "dft", "energy_above_hull_meV_per_atom": 94, "magnetic_order": "ferrimagnetic"}, "notes_on_the_results": {"notes": ["At Ir the calculation gives a contact hyperfine field of −55.6 T, counted as positive along the crystal's net spin moment.", "By Löwdin's projections, Ir's d orbitals hold 8.03 electrons. These counts move charge from anions to cations, so they compare only between sites with like neighbours, and to about 0.03 electron."]}, "run_times": {"this_property": ["r²SCAN single point with electric field gradients (4 atoms, 27×27×27 k-mesh, spin-polarised, 800 eV cutoff): 77 s on 16 vCPUs (AMD EPYC).", "r²SCAN single point with electric field gradients (4 atoms, 20×20×20 k-mesh, spin-polarised, 800 eV cutoff): 4.8 min on 4 vCPUs (Intel Xeon).", "r²SCAN single point (4 atoms, 16×16×16 k-mesh, spin-polarised): 87 s on 4 vCPUs (Intel Xeon).", "Together these used 45 vCPU-minutes."]}}